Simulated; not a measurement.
{"formula": "Ti4VPd", "space_group": "C2/m", "property": "magnetic moments under pressure", "method": {"name": "r²SCAN, from cells of slightly less and more volume with the shape and atoms relaxed, at 0 K", "program": "dft", "known_error": "In our tests of r²SCAN on three strongly magnetic metals, the net moment's fall with pressure was within 12% of the measured one in two of them, but three times too small in YFe₂, and in 29 crystals whose d ln m/d ln V was 1 or more, another meta-GGA found no magnetic order in half, and typically differed by a factor of two in the rest."}, "notes": ["The remaining notes are on the crystal's structure and ground state.", "r²SCAN can give a metal moments that are too large, or that the real one lacks, and can choose the wrong order."], "structure": {"cell": {"a": 10.392, "b": 3.142, "c": 6.213, "beta": 107.44}, "sites": [["Ti", "4i", 0.335, 0, 0.1657], ["Ti", "4i", 0.3367, 0, 0.6699], ["V", "2a", 0, 0, 0], ["Pd", "2c", 0, 0, 0.5]], "relaxed_in": "r²SCAN", "starting_structure": "a calculated one from the Alexandria database"}, "values": {"log_moment_slope_with_log_volume": 1.25, "hydrostatic_bulk_modulus_GPa": 132}, "ground_state": {"method": "r²SCAN", "program": "dft", "energy_above_hull_meV_per_atom": 0, "magnetic_order": "antiferromagnetic"}, "notes_on_the_results": {"notes": ["With 2% less and more volume (steps of 0.02 in ln V), and the shape and atoms relaxed, in the same magnetic order, the pressure changes by +2.74 and −2.54 GPa, which is a bulk modulus of 132 GPa. Each 1% of volume changes a by 0.40%, b by 0.29% and c by 0.30%, and the angles too.", "The integral of the spin density's size, which is 0.62 μB per atom, changes by −2.47% when squeezed and by +2.54% when stretched, so d ln m/d ln V is 1.25."]}, "run_times": {"this_property": ["r²SCAN relaxation in a fixed cell, 9 runs (12 atoms, 441 k-points, spin-polarised): from 49 s (2 steps) to 3.8 min (3 steps) on 16 vCPUs, summing to 21 min."]}}